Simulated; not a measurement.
{"formula": "Sr5V3O12(O2)", "space_group": "P6_3/m", "property": "magnetic moments under pressure", "method": {"name": "r²SCAN, from cells of slightly less and more volume with the shape and atoms relaxed, at 0 K", "program": "dft", "known_error": "In our tests of r²SCAN on three strongly magnetic metals, the net moment's fall with pressure was within 12% of the measured one in two of them, but three times too small in YFe₂, and in 29 crystals whose d ln m/d ln V was 1 or more, another meta-GGA found no magnetic order in half, and typically differed by a factor of two in the rest."}, "notes": ["The remaining notes are on the crystal's structure and ground state.", "r²SCAN can give a metal moments that are too large, or that the real one lacks, and can choose the wrong order."], "caution": "Some of these results are doubtful; see the notes after them.", "structure": {"cell": {"a": 10.075, "c": 7.379}, "sites": [["Sr", "4f", "1/3", "2/3", 0.0013], ["Sr", "6h", 0.0067, 0.2504, 0.25], ["V", "6h", 0.4015, 0.3695, 0.25], ["O", "4e", 0, 0, 0.0897], ["O", "6h", 0.1637, 0.68, 0.25], ["O", "6h", 0.5286, 0.127, 0.25], ["O", "12i", 0.0937, 0.3457, 0.5663]], "relaxed_in": "r²SCAN", "starting_structure": "a guess, made by putting other elements into another crystal's structure, and relaxing or resizing it with learned potentials"}, "values": {"log_moment_slope_with_log_volume": null, "hydrostatic_bulk_modulus_GPa": 72.1}, "ground_state": {"method": "r²SCAN", "program": "dft", "energy_above_hull_meV_per_atom": 0, "magnetic_order": "ferromagnetic", "kind_of_order_is_decided_in_this_method": false}, "notes_on_the_results": {"notes": ["With 2% less and more volume (steps of 0.02 in ln V), and the shape and atoms relaxed, in the same magnetic order, the pressure changes by +1.53 and −1.35 GPa, which is a bulk modulus of 72.1 GPa. Each 1% of volume changes a by 0.42% and c by 0.16%.", "The moments are too weak for a slope, at 0.048 μB per atom. From the squeezed cell to the stretched one, the integral of the spin density's size is 0.048, 0.048 and 0.048 μB per atom.", "Its elastic constants didn't settle whether the structure is mechanically stable, and these results are for it with its symmetry kept.", "The remaining notes are on the crystal's structure and ground state.", "The magnetic order is undecided, since the runs disagree on how the lowest states rank.", "The crystal's O₂ or O₃ groups have unpaired electrons, which r²SCAN spreads into a band. The superoxides of K, Rb and Cs are really insulators (Kováčik et al., 2012, arXiv:1206.1423), and this crystal may well be one too."]}, "run_times": {"this_property": ["r²SCAN relaxation in a fixed cell, 7 runs (44 atoms, 80 k-points, spin-polarised): from 29 s (1 step) to 79 s (6 steps) on 16 vCPUs (AMD EPYC), summing to 6.0 min."]}}